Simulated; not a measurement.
{"material": "amorphous Ga₀.₉B₀.₁O₁.₅ on 4H-SiC", "family": "amorphous insulators on GaN and silicon carbide", "design": {"channel": "4H-SiC", "host": "Ga", "guest": "B", "share": 0.1, "nitrogen": 0}, "what": "one cell of amorphous Ga₀.₉B₀.₁O₁.₅", "formula": "Ga45B5O75", "method": "Quenched from the melt with the learned potential PET-MAD, which also gave the vibrations, and relaxed with its cell in r²SCAN (our DFT code). The gap with vibrations is from one snapshot, so its difference from the gap at rest is noisy. A gap is at Γ. It passes over one filled level for every 20 anions, and up to as many empty ones that are spread over fewer than ten atoms. The optical permittivity is from r²SCAN in VASP.", "check_against_measurements": {"summary": "Barriers for holes were compared with 18 photoemission values from three groups, mostly of simple oxides on GaN. A change of insulator within one group's values was 0.63 eV off, against 1.03 eV for predicting no change, but among the metal oxides alone it was hardly better than predicting no change. Barriers for electrons failed the same check (1.6 eV off, no better than no change), and oxynitrides, the interface's own dipole and the other properties are unchecked.", "properties": {"barrier for holes": {"bar": "missed, with an error in a change of 0.63 eV, where 0.5 was allowed and predicting no change gives 1.03", "least_change_taken_as_resolved": "0.65 eV"}}, "failed": {"barrier for electrons": "an error in a change of 1.63 eV, against a bar of 0.50 and 1.60 for predicting no change"}}, "known_limit": "Against 12 measured cases on GaN and SiC, ten of this method's conduction edges were within about 0.8 eV, as often high as low. MgO's was about 3 eV too low, and that of an oxide of Al and Ti 1.5 eV too high. So a change in the barrier for electrons between insulators was no better than predicting none.", "caveats": ["By our own rule, a cell is partly crystallised if its cations' strongest Bragg peak is over half a perfect crystal's. Glassy ones have 0.15 to 0.4 of it, and some lie between.", "The hybrid's gaps of these glasses can miss those of real films by about 2 eV either way. Silica's is 9.9 eV against a measured 8.9 (Afanas'ev and Stesmans, 2000), and MgO's barriers on GaN are 2.3 eV for holes and 0.1 for electrons, against a measured 1.2 and 2.8 (Supardan and colleagues, 2019)."], "quench_ps": 14.7, "partly_crystallised": false, "density_g_cm3": 4.632, "optical_permittivity_zz": 3.238, "gap_ev": {"r2scan": 2.796, "hse06": 3.949, "dielectric_dependent_pbe0": 5.28, "dielectric_dependent_pbe0_with_vibrations": 5.138}, "cations": {"B": {"anions_around": 3.0, "median_bond_angstrom": 1.377}, "Ga": {"anions_around": 4.578, "median_bond_angstrom": 1.888}}, "largest_force_left_ev_angstrom": 0.027, "structure_from_learned_potential": {"lattice_angstrom": [[11.639, 0.0, 0.0], [0.0, 11.639, 0.0], [0.0, 0.0, 11.639]], "sites_fractional": [["O", 0.2986, 0.5057, 0.4652], ["O", 0.1357, 0.2587, 0.167], ["Ga", 0.1074, 0.3767, 0.938], ["O", 0.7996, 0.1154, 0.0029], ["Ga", 0.7912, 0.3905, 0.1528], ["O", 0.3568, 0.4029, 0.2321], ["O", 0.7564, 0.3618, 0.9976], ["Ga", 0.5213, 0.3732, 0.2356], ["Ga", 0.4844, 0.1053, 0.3526], ["O", 0.8444, 0.2847, 0.2575], ["O", 0.7726, 0.0728, 0.28], ["O", 0.4385, 0.7413, 0.5485], ["Ga", 0.6593, 0.1134, 0.8145], ["B", 0.0296, 0.9325, 0.9428], ["O", 0.9708, 0.0429, 0.5377], ["Ga", 0.5164, 0.1358, 0.0675], ["O", 0.1313, 0.9477, 0.3411], ["Ga", 0.5036, 0.6799, 0.0635], ["O", 0.3744, 0.7122, 0.3198], ["Ga", 0.7672, 0.3265, 0.6453], ["O", 0.0139, 0.1851, 0.3974], ["O", 0.0421, 0.8445, 0.6062], ["O", 0.7432, 0.2532, 0.7965], ["Ga", 0.7909, 0.5923, 0.5188], ["O", 0.6742, 0.6843, 0.564], ["O", 0.9887, 0.8867, 0.0464], ["B", 0.599, 0.5854, 0.8611], ["O", 0.4143, 0.1849, 0.4879], ["O", 0.1421, 0.7742, 0.1848], ["O", 0.4733, 0.3541, 0.871], ["O", 0.0641, 0.5176, 0.5625], ["Ga", 0.8426, 0.2459, 0.9244], ["Ga", 0.1336, 0.6181, 0.8069], ["O", 0.4098, 0.9535, 0.3912], ["O", 0.1573, 0.4704, 0.0539], ["O", 0.5711, 0.5629, 0.9745], ["B", 0.777, 0.9439, 0.7471], ["Ga", 0.9848, 0.0262, 0.3714], ["O", 0.5838, 0.6983, 0.193], ["O", 0.9995, 0.26, 0.9171], ["Ga", 0.1444, 0.6309, 0.094], ["O", 0.1818, 0.6902, 0.9406], ["Ga", 0.7166, 0.0751, 0.573], ["Ga", 0.2524, 0.1494, 0.1618], ["O", 0.5346, 0.1293, 0.9093], ["O", 0.0124, 0.8811, 0.8423], ["Ga", 0.0138, 0.2017, 0.5651], ["O", 0.2092, 0.665, 0.6799], ["Ga", 0.3756, 0.215, 0.8662], ["O", 0.9868, 0.6482, 0.0624], ["Ga", 0.505, 0.422, 0.7296], ["O", 0.2168, 0.5784, 0.2363], ["Ga", 0.5488, 0.6646, 0.6413], ["Ga", 0.5969, 0.3868, 0.9736], ["O", 0.2289, 0.0435, 0.5447], ["O", 0.1614, 0.2882, 0.5484], ["O", 0.5898, 0.0977, 0.6698], ["O", 0.5378, 0.293, 0.0906], ["O", 0.6339, 0.4951, 0.8001], ["O", 0.5847, 0.6944, 0.812], ["O", 0.1901, 0.7114, 0.468], ["Ga", 0.4716, 0.8095, 0.4044], ["Ga", 0.9748, 0.4607, 0.6808], ["O", 0.5434, 0.0286, 0.1799], ["O", 0.3561, 0.1469, 0.0391], ["O", 0.766, 0.5382, 0.3765], ["Ga", 0.6579, 0.5836, 0.2773], ["Ga", 0.9123, 0.7653, 0.8098], ["O", 0.0972, 0.0295, 0.949], ["O", 0.3149, 0.8497, 0.9335], ["O", 0.9139, 0.6945, 0.52], ["Ga", 0.1579, 0.4285, 0.4721], ["Ga", 0.7236, 0.2048, 0.3573], ["O", 0.3519, 0.6722, 0.0365], ["Ga", 0.0938, 0.928, 0.1766], ["Ga", 0.6095, 0.8755, 0.1701], ["Ga", 0.212, 0.7245, 0.316], ["O", 0.5588, 0.8266, 0.019], ["O", 0.3226, 0.1341, 0.3007], ["O", 0.8033, 0.0525, 0.716], ["O", 0.8909, 0.8947, 0.3749], ["Ga", 0.6576, 0.8102, 0.9002], ["O", 0.0975, 0.4055, 0.3268], ["O", 0.8041, 0.7499, 0.9279], ["Ga", 0.2738, 0.9964, 0.9684], ["Ga", 0.0975, 0.9867, 0.622], ["O", 0.9879, 0.6483, 0.7447], ["Ga", 0.889, 0.8522, 0.5377], ["Ga", 0.0079, 0.281, 0.2765], ["O", 0.6869, 0.9433, 0.8267], ["O", 0.9369, 0.3053, 0.6553], ["O", 0.7704, 0.2193, 0.5162], ["Ga", 0.7313, 0.9461, 0.3743], ["O", 0.3796, 0.2498, 0.698], ["O", 0.438, 0.5525, 0.6684], ["O", 0.5742, 0.2477, 0.3155], ["O", 0.5977, 0.3443, 0.6247], ["O", 0.5206, 0.5088, 0.3352], ["O", 0.2868, 0.079, 0.8357], ["O", 0.7456, 0.9262, 0.5314], ["O", 0.2272, 0.9948, 0.1238], ["Ga", 0.0683, 0.6855, 0.574], ["B", 0.9089, 0.5824, 0.1249], ["B", 0.2899, 0.744, 0.9668], ["O", 0.7678, 0.8953, 0.1308], ["Ga", 0.1282, 0.1539, 0.8494], ["O", 0.6531, 0.4579, 0.1747], ["O", 0.6122, 0.8503, 0.3327], ["O", 0.2211, 0.2781, 0.8925], ["O", 0.9256, 0.4693, 0.1409], ["O", 0.8232, 0.844, 0.7083], ["O", 0.0811, 0.4674, 0.8098], ["O", 0.8164, 0.6475, 0.1589], ["Ga", 0.2813, 0.1917, 0.5822], ["Ga", 0.8388, 0.0446, 0.1367], ["O", 0.985, 0.046, 0.204], ["O", 0.819, 0.4821, 0.6366], ["Ga", 0.5106, 0.2143, 0.6048], ["Ga", 0.3688, 0.5436, 0.3216], ["Ga", 0.3148, 0.6338, 0.5658], ["Ga", 0.8646, 0.7779, 0.0763], ["Ga", 0.2006, 0.4108, 0.198], ["Ga", 0.2645, 0.0124, 0.3916], ["O", 0.6237, 0.0748, 0.4321], ["O", 0.0906, 0.124, 0.7014]]}, "structure_after_r2scan": {"lattice_angstrom": [[11.339, -0.078, -0.013], [-0.078, 11.796, 0.091], [-0.013, 0.091, 11.77]], "sites_fractional": [["O", 0.3024, 0.5073, 0.4639], ["O", 0.1346, 0.2598, 0.1672], ["Ga", 0.1116, 0.3784, 0.9365], ["O", 0.7957, 0.1181, 0.0085], ["Ga", 0.7917, 0.3881, 0.1501], ["O", 0.3576, 0.4046, 0.2323], ["O", 0.7604, 0.3629, 0.9959], ["Ga", 0.5219, 0.3724, 0.2361], ["Ga", 0.4747, 0.1151, 0.3712], ["O", 0.8412, 0.2837, 0.2563], ["O", 0.7751, 0.0713, 0.2832], ["O", 0.4399, 0.7429, 0.5485], ["Ga", 0.6574, 0.113, 0.8131], ["B", 0.0298, 0.9396, 0.9421], ["O", 0.9685, 0.0451, 0.5388], ["Ga", 0.522, 0.1349, 0.0665], ["O", 0.1269, 0.9425, 0.3431], ["Ga", 0.5026, 0.6775, 0.0586], ["O", 0.3758, 0.7108, 0.3227], ["Ga", 0.7693, 0.3206, 0.644], ["O", 0.0098, 0.1797, 0.392], ["O", 0.0347, 0.8444, 0.609], ["O", 0.7458, 0.2493, 0.7963], ["Ga", 0.7927, 0.5831, 0.5127], ["O", 0.6776, 0.6779, 0.5554], ["O", 0.9966, 0.883, 0.0421], ["B", 0.6026, 0.591, 0.856], ["O", 0.4065, 0.1866, 0.4984], ["O", 0.1447, 0.7729, 0.1864], ["O", 0.4794, 0.3594, 0.8719], ["O", 0.069, 0.5155, 0.5631], ["Ga", 0.8414, 0.2451, 0.9264], ["Ga", 0.1332, 0.6182, 0.805], ["O", 0.4096, 0.9549, 0.3967], ["O", 0.1604, 0.4719, 0.0515], ["O", 0.5697, 0.5655, 0.9672], ["B", 0.7762, 0.9457, 0.7472], ["Ga", 0.9806, 0.0221, 0.3705], ["O", 0.5818, 0.696, 0.1884], ["O", 0.0013, 0.2615, 0.9141], ["Ga", 0.1521, 0.6315, 0.0927], ["O", 0.176, 0.694, 0.9355], ["Ga", 0.7138, 0.0722, 0.5724], ["Ga", 0.2513, 0.1492, 0.166], ["O", 0.5332, 0.1354, 0.9083], ["O", 0.0063, 0.8987, 0.8388], ["Ga", 0.0099, 0.2001, 0.5563], ["O", 0.2118, 0.6656, 0.6791], ["Ga", 0.3807, 0.2188, 0.8684], ["O", 0.9889, 0.6496, 0.0698], ["Ga", 0.5133, 0.4283, 0.7318], ["O", 0.2168, 0.5769, 0.2362], ["Ga", 0.5528, 0.6678, 0.6399], ["Ga", 0.5967, 0.3913, 0.9817], ["O", 0.2272, 0.0358, 0.5473], ["O", 0.1593, 0.2854, 0.5423], ["O", 0.5869, 0.1003, 0.67], ["O", 0.5404, 0.2901, 0.0936], ["O", 0.6432, 0.5068, 0.7941], ["O", 0.5859, 0.6994, 0.8071], ["O", 0.1881, 0.7095, 0.4682], ["Ga", 0.4701, 0.8116, 0.405], ["Ga", 0.9805, 0.4504, 0.6772], ["O", 0.5528, 0.0197, 0.1633], ["O", 0.3564, 0.1497, 0.0445], ["O", 0.7729, 0.5355, 0.3698], ["Ga", 0.6661, 0.5842, 0.2676], ["Ga", 0.9166, 0.7732, 0.8075], ["O", 0.095, 0.0378, 0.9525], ["O", 0.3076, 0.857, 0.9378], ["O", 0.9138, 0.691, 0.5185], ["Ga", 0.1603, 0.4267, 0.4711], ["Ga", 0.7238, 0.2016, 0.3568], ["O", 0.3445, 0.6783, 0.0379], ["Ga", 0.0948, 0.9233, 0.1782], ["Ga", 0.609, 0.8705, 0.164], ["Ga", 0.2099, 0.7193, 0.3173], ["O", 0.5579, 0.8219, 0.0137], ["O", 0.3175, 0.133, 0.3068], ["O", 0.8054, 0.0509, 0.711], ["O", 0.8845, 0.8924, 0.3806], ["Ga", 0.6593, 0.8115, 0.8971], ["O", 0.0979, 0.4021, 0.3278], ["O", 0.8075, 0.7516, 0.9273], ["Ga", 0.2768, 0.0032, 0.9759], ["Ga", 0.0911, 0.9859, 0.6262], ["O", 0.9873, 0.6551, 0.7456], ["Ga", 0.8772, 0.8429, 0.5387], ["Ga", 0.008, 0.2793, 0.2761], ["O", 0.6889, 0.9488, 0.8315], ["O", 0.9403, 0.2978, 0.6548], ["O", 0.7714, 0.2164, 0.5156], ["Ga", 0.7237, 0.9464, 0.3755], ["O", 0.3744, 0.2495, 0.7038], ["O", 0.4405, 0.553, 0.6668], ["O", 0.5709, 0.2475, 0.3186], ["O", 0.5994, 0.3453, 0.6287], ["O", 0.5279, 0.5071, 0.3319], ["O", 0.2904, 0.0827, 0.8424], ["O", 0.7339, 0.9229, 0.5327], ["O", 0.2289, 0.9962, 0.1287], ["Ga", 0.0678, 0.687, 0.5776], ["B", 0.9088, 0.5826, 0.13], ["B", 0.2838, 0.7508, 0.9657], ["O", 0.7723, 0.8909, 0.1297], ["Ga", 0.1309, 0.1569, 0.8494], ["O", 0.6515, 0.459, 0.1649], ["O", 0.6095, 0.8485, 0.3266], ["O", 0.2257, 0.282, 0.8914], ["O", 0.9269, 0.4713, 0.1469], ["O", 0.8134, 0.8431, 0.7105], ["O", 0.08, 0.4686, 0.8089], ["O", 0.8125, 0.6458, 0.1592], ["Ga", 0.2682, 0.1826, 0.5983], ["Ga", 0.8346, 0.0416, 0.1382], ["O", 0.9844, 0.0378, 0.2032], ["O", 0.8232, 0.4739, 0.6291], ["Ga", 0.5054, 0.2192, 0.6124], ["Ga", 0.3737, 0.5445, 0.3214], ["Ga", 0.3159, 0.6327, 0.5642], ["Ga", 0.8684, 0.7759, 0.0738], ["Ga", 0.199, 0.4123, 0.1969], ["Ga", 0.26, 0.0083, 0.3968], ["O", 0.6212, 0.0746, 0.432], ["O", 0.1076, 0.1276, 0.6978]]}, "run_times": ["r²SCAN and HSE06 on the channel's crystal in our DFT code (8 atoms): 8 s on 16 vCPUs (Intel Xeon).", "melt, quench and vibrations of the glass with PET-MAD, 6 runs (125 atoms): 2,130 to 3,550 s each on 4 vCPUs (AMD EPYC).", "r²SCAN relaxation of the glass in our DFT code, 6 runs (125 atoms): 171 to 814 s each on 16 vCPUs (AMD EPYC, Intel Xeon).", "levels of the glass in our DFT code, once with HSE06 and twice with dielectric-dependent PBE0, 6 runs (125 atoms): 427 to 790 s each on 16 vCPUs (AMD EPYC, Intel Xeon).", "melt and quench of the insulator on the channel with PET-MAD, 10 runs (300 atoms): 989 to 1,889 s each on 16 vCPUs (AMD EPYC).", "r²SCAN relaxation of the stack in our DFT code, 10 runs (396 atoms): 195 to 596 s each on 16 vCPUs (AMD EPYC, Intel Xeon)."]}